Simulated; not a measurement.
{"formula": "La3Ru2", "space_group": "R-3c", "property": "orbital make-up of the electronic states", "method": {"name": "r²SCAN, with Löwdin's projections of the states", "program": "our DFT code", "known_error": "In our tests on 61 crystals, our DFT code and VASP agreed within 0.05 eV on a centre and 1 point on a share nine times in ten, but another choice of orbitals often changes a share by 10 to 60% of itself, and typically moves a centre by 0.1 eV, or by 0.3 for an early metal's d and 0.7 for a metal's p."}, "notes": ["Our DFT code projects the states on free atoms' orbitals, made orthogonal by Löwdin's method, and our own script averages over energy, so counts and shares are approximate.", "A shell's centre is the mean energy of the middle 80% of its filled states, over all its element's atoms, and its marks are the means around their 10% and 90% points. Its count includes its share of the bonds, so a formally empty shell has one too.", "Energies are from the Fermi level, and states are counted down to −12 eV, or −17 for La 5d. A shell may have gaps between its marks, so its centre is a mean and needn't be a level. Weight in a distant band can pull a mark far out, and the centre too.", "Densities of states are of both spins, and are converged to about 5%, except beside narrow peaks and in dips. Those at the Fermi level are averaged over about 0.1 eV, so beside a steep edge they take in its tail.", "The rest of the states lies in shells that aren't named, such as most elements' outer s, or in no orbital, as between the atoms. Most metals' empty p shells aren't projected on, so their neighbours' counts and shares take in part of that weight.", "The d shell of La is wide enough to take in part of the neighbours' states, so its weight in the filled states and at the Fermi level can be too high.", "The f shell of La is empty in the free atom, so its count is mixed in from other states, and its weight in the filled states and at the Fermi level depends much on the projection."], "caution": "The crystal's structure or ground state is in some doubt; see the notes after the results.", "values": {"filled_shells": {"La 5d": {"electrons_per_atom": 2.1, "centre_eV": -1.66, "lower_mark_eV": -2.8, "upper_mark_eV": -0.4}, "La 4f": {"electrons_per_atom": 0.2, "centre_eV": -1.32, "lower_mark_eV": -2.3, "upper_mark_eV": -0.6}, "Ru 4d": {"electrons_per_atom": 7.5, "centre_eV": -1.58, "lower_mark_eV": -2.6, "upper_mark_eV": -0.7}}, "states_at_the_fermi_level_per_eV_per_atom": 0.44, "mean_states_per_eV_per_atom_in_ranges_from_the_fermi_level": {"−1.5 to 0 eV": 1.51, "−0.3 to 0 eV": 0.51, "0 to 0.3 eV": 0.49, "0 to 1.5 eV": 0.72}, "shares_at_the_fermi_level_percent": {"La 5d": 53, "Ru 4d": 17, "La 4f": 4, "the rest": 26}, "states_at_the_fermi_level_per_eV_per_atom_of_its_element": {"La 5d": 0.39, "La 4f": 0.028, "Ru 4d": 0.19}}, "structure": {"cell": {"a": 7.264, "c": 18.751}, "sites": [["La", "18e", 0.3266, 0, 0.25], ["Ru", "12c", 0, 0, 0.1681]], "relaxed_in": "r²SCAN", "starting_structure": "a calculated one from the Alexandria database"}, "ground_state": {"method": "r²SCAN", "program": "our DFT code", "energy_above_hull_meV_per_atom": 87, "magnetic_order": "none"}, "notes_on_the_results": {"notes": ["Within 1.5 eV of the Fermi level the density of states, per eV and atom and averaged over about 0.1 eV, is highest (2.15) at −0.80 eV. It stays above half of that from −2.78 to −0.43 eV, which reaches beyond those 1.5 eV. Within 1.5 eV of the Fermi level it is lowest (0.40) at −0.05 eV.", "The remaining notes are on the crystal's structure and ground state.", "Another structure of this formula, one built by analogy in space group P6_3/m, lies 21 meV per atom below the crystal."]}, "run_times": {"this_property": ["Our DFT code, r²SCAN single point with density of states (10 atoms, 6×6×6 k-mesh, 11×11×11 k-mesh for the density of states): 28 s on 16 vCPUs (AMD EPYC)."]}}